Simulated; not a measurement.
{"formula": "Y2Mg17", "space_group": "R-3m", "property": "surface energy and work function", "of": {"face": "(0 1 -1 2)", "termination": "half a plane of Mg, with 3 Mg at 1.11 Å and 3 Mg at 1.74 Å beneath it as cut"}, "method": {"name": "r²SCAN on a slab", "program": "dft", "known_error": "In our r²SCAN tests, work functions were 0.2 eV too low on average and up to 0.7 (37 faces of 16 crystals), and five elements' mean surface energies within 21% of measurement; compounds' are untested."}, "notes": ["The surface stress is rough: in our test on one face of a metal, it went from 0.8 to 1.9 N/m with the mesh and the thickness.", "The cut leaves half of one plane on each side, and a face that ends in a whole plane can have very different values.", "The cut breaks 32.9 Mg–Mg (2.90 to 3.45 Å) and 11.4 Y–Mg (3.55 to 4.01 Å) bonds per nm², for the two new faces together.", "The slab is bare and stoichiometric. A learned potential (PET-OMat) chose its cut and starting positions, from which r²SCAN relaxed it. A reconstruction may have been missed, and no other thickness was tried."], "structure": {"cell": {"a": 10.183, "c": 15.167}, "sites": [["Y", "6c", 0, 0, 0.3295], ["Mg", "6c", 0, 0, 0.0992], ["Mg", "9d", 0.5, 0, 0.5], ["Mg", "18f", 0.3044, 0, 0], ["Mg", "18h", 0.1628, 0.8372, 0.4855]], "relaxed_in": "r²SCAN", "starting_structure": "a calculated one from the Alexandria database", "slab": {"atoms": 76, "thickness_A": 11.5, "surface_cell": {"a": 7.75, "b": 20.37, "gamma": 90.0}}}, "values": {"surface_energy_J_per_m2": 0.87, "work_function_eV": 3.61, "tensile_surface_stress_averaged_over_directions_N_per_m": 0.5, "outer_atoms_move_out_from_slab_middle_A": {"Mg": -0.12}}, "ground_state": {"method": "r²SCAN", "program": "dft", "energy_above_hull_meV_per_atom": 14, "magnetic_order": "none"}, "notes_on_the_results": {"notes": ["Another cut of this face gives 0.89 J/m², as the mean of its two sides.", "Another cut of this face gives 0.88 J/m², as the mean of its two sides."]}, "run_times": {"this_property": ["The learned potential PET-OMat, first guess at the structure, which DFT may not use (19 atoms): 10 s on 4 vCPUs (AMD EPYC).", "The learned potential PET-OMat, screening and relaxations of candidate slabs, 3 runs (at most 112 atoms): from 2.6 min (1 face) to 5.1 min (12 faces) on 16 vCPUs (AMD EPYC), summing to 11 min.", "r²SCAN relaxation in a fixed cell, 7 runs (cell with vacuum): from 75 s (38 atoms, 20 k-points, 4 steps) to 2.9 min (76 atoms, 10 k-points, 5 steps) on 16 vCPUs (Intel Xeon), summing to 12 min.", "r²SCAN single point, 12 runs: from 30 s (19 atoms, 441 k-points) to 2.4 min (76 atoms, 21 k-points, cell with vacuum) on 16 vCPUs (Intel Xeon), summing to 15 min.", "Together these used 10 vCPU-hours.", "These runs were for 7 cuts of its faces together."]}}